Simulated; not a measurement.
{"formula": "Cu2ZrTeSeS", "space_group": "C2/m", "property": "dielectric response", "method": {"name": "r²SCAN perturbation theory, at 0 K", "program": "dft", "known_error": "In our tests against measurements, in r²SCAN, electronic permittivities over 5, in transition metals' compounds, were typically 16% too high (12 crystals), and static ones under 20 in those compounds were 13% off (10, mostly measured at room temperature)."}, "notes": ["In our tests on crystals that have gaps under 1.5 eV and no Pb or Bi, the electronic permittivity was up to 40% off.", "Our six compounds of Cu had electronic permittivities 15 to 38% too high.", "The indices and the reflectance, at normal incidence, hold well below the gap and above the vibrations, and the polarisability is by Clausius and Mossotti's relation. A single permittivity is a mean over directions, and the single index and the reflectance follow from the mean electronic permittivity. The principal indices are listed lowest first, and the birefringence is their spread.", "Tensors have x along a and y in the plane of a and b, and a Born tensor is that of the atom at its site's listed position, with a row for each direction of the field. An element's sites are numbered in the structure's order.", "The listed frequencies are harmonic, at Γ and transverse, with each degenerate set given once. Stability away from Γ wasn't calculated.", "The values leave out spin–orbit coupling.", "The remaining notes are on the crystal's structure and ground state.", "r²SCAN puts Cu's and Ag's filled d levels too high, so such a compound's gap is typically 0.6 to 1.1 eV too narrow, and can close."], "caution": "Some of these results are doubtful; see the notes after them.", "values": {"static_permittivity": 14.6, "electronic_permittivity": 11.1, "ionic_permittivity": 3.5, "refractive_index": 3.33, "principal_refractive_indices": [2.922, 3.198, 3.819], "birefringence": 0.897, "reflectance_below_the_gap": 0.29, "electronic_polarisability_Å3_per_formula_unit": 25.3, "static_permittivity_tensor": [[10.7, 0, 0.9], [0, 22.4, 0], [0.9, 0, 10.8]], "electronic_permittivity_tensor": [[9.16, 0, 0.82], [0, 14.6, 0], [0.82, 0, 9.61]], "born_charges_e": [{"site": "Cu1", "mean": 0.34, "tensor": [[0.46, 0, 0.39], [0, 0.19, 0], [0.08, 0, 0.39]]}, {"site": "Cu2", "mean": 0.74, "tensor": [[0.47, 0, -0.09], [0, 0.97, 0], [0.08, 0, 0.8]]}, {"site": "Zr", "mean": 3.94, "tensor": [[3.05, 0, -0.1], [0, 6.08, 0], [0.12, 0, 2.68]]}, {"site": "Te", "mean": -1.97, "tensor": [[-1.34, 0, 0.25], [0, -2.8, 0], [-0.09, 0, -1.78]]}, {"site": "Se", "mean": -1.04, "tensor": [[-1.3, 0, 0.36], [0, -0.86, 0], [0.16, 0, -0.97]]}, {"site": "S", "mean": -2.01, "tensor": [[-1.33, 0, -0.81], [0, -3.58, 0], [-0.34, 0, -1.12]]}], "infrared_active_frequencies_cm-1": [61, 68, 105, 112, 121, 127, 143, 168, 188, 190, 195, 234, 257, 283, 318], "permittivity_that_each_adds": [0.29, 0.05, 0.16, 0.04, 0.02, 1.04, 0.06, 0.07, 0.16, 0.05, 0.08, 0.03, 0.21, 1.06, 0.18], "other_optical_frequencies_cm-1": [47, 70, 80, 86, 100, 111, 123, 137, 150, 150, 158, 188, 189, 199, 248, 266, 282, 315], "highest_polar_longitudinal_frequency_cm-1": 327}, "structure": {"cell": {"a": 19.474, "b": 3.951, "c": 7.251, "beta": 99.82}, "sites": [["Cu", "4i", 0.0435, 0, 0.1631], ["Cu", "4i", 0.289, 0, 0.5767], ["Zr", "4i", 0.3622, 0, 0.9545], ["Te", "4i", 0.2511, 0, 0.2196], ["Se", "4i", 0.4162, 0, 0.6553], ["S", "4i", 0.0787, 0, 0.869]], "relaxed_in": "r²SCAN", "starting_structure": "a calculated one from the Open Quantum Materials Database"}, "ground_state": {"method": "r²SCAN", "program": "dft", "energy_above_hull_meV_per_atom": 33, "magnetic_order": "none"}, "notes_on_the_results": {"notes": ["The k-mesh may be coarse for the vibrations. It wasn't refined further, since a small error in their forces would change the static permittivity by under 4%.", "The least direct gap is only 0.56 eV in r²SCAN, whose gaps are usually too narrow, so the electronic permittivity and the figures that grow with it may be too large. In our tests r²SCAN's ε∞ was 7% above measurement in GaAs, but 29% in Cu₂O, whose band edge has d states.", "Of the 3.50 that the ions add to the mean permittivity, 1.06 comes from the vibration at 283 cm⁻¹ (kinetic energy 78% S and 22% Zr), 1.04 from that at 127 cm⁻¹ (46% Te, 38% Cu and 14% Zr) and 0.29 from that at 61 cm⁻¹ (52% Cu, 24% Te and 18% Se). The polar vibrations' mean frequency, weighted by what each adds and taken over inverse squares, is 131 cm⁻¹.", "The lowest optical vibration's kinetic energy is 33% Cu, 31% Se and 23% Zr, and the highest one's 73% S and 23% Zr.", "The structure's symmetry forbids piezoelectricity."]}, "run_times": {"this_property": ["r²SCAN DFPT Γ-point phonons, permittivity and Born charges with their ground state (12 atoms, 150 k-points, further k-points of its own for the field's response): 4.1 min on 16 vCPUs (Intel Xeon)."]}}